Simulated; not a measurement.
{"property": "XPS core-level shifts at a defect", "host": "bixbyite Y₂O₃", "formula": "Y2O3", "space_group": "Ia-3", "defect": "F on a site of O next to an interstitial H", "symbol": "F_O–H_i(0)", "charge": 0, "series": ["Core-level shifts of F in bixbyite Y₂O₃", "Core-level shifts of the host's atoms around a guest on a site of O next to an interstitial H in bixbyite Y₂O₃"], "method": "Every value is calculated by DFT, and not measured, in the plane-wave PAW program VASP 6.6.1. The cell has 160 sites, on a lattice from r²SCAN in our DFT code, with one mean-value k-point, a cutoff of 410 eV and the PAW files F, H, O and Y_sv. The start is the lowest state of this charge in an earlier search of many sites, shapes and spins, in r²SCAN and HSE06. Its relaxation is in the meta-GGA r²SCAN, as a closed shell. That state's bonds, charges and core levels are used to choose at most three atoms, within 5.5 Å of the defect. On that structure, r²SCAN, the screened hybrid HSE06 and the GGA PBEsol give each one's binding energy as the difference of two total energies (ΔSCF), without and with a whole core hole. Its electron leaves the cell, the valence electrons relax, and the atoms and the other core electrons are held. The hole has no spin, and there is no spin–orbit coupling. Such an energy holds a constant of the PAW file, so only its shift is given, from a reference in the same supercell. Our own code aligns each cell with the perfect one by its far atoms' core levels, and takes out the potential of a charged defect's images, as Kumagai and Oba's point charges (Phys. Rev. B 89, 195205) in the crystal's calculated static permittivity. Bader charges are from critic2, with the smooth valence density summed in the whole density's basins, so they can differ from all-electron ones. The warm-ups start from neutral atoms' density, which in a charged cell draws a harmless warning from VASP's mixer (BRMIX).", "definitions": "A positive shift is to a higher binding energy. It's that between two peaks of one sample, with one Fermi level, in the limit of few defects. A defect that moves the Fermi level also moves all the peaks together, which isn't counted. A charged defect's own potential is counted, with no screening by free carriers or by a nearby defect of the other sign. The initial-state part is from the Kohn–Sham core level in the ground state, and the screening part is the rest, which is negative where the electrons screen the hole better than at the reference. The final state is the one that an SCF with a closed shell reached, and there are no satellites, widths or intensities. Few atoms lie beside a dilute defect, so a shift doesn't show that its peak could be seen. A small v is a vacancy.", "lab_check": "This method missed its lab check, whose mark was a mean miss of 25%. On 36 shifts of a host's atom with one or two known bonds changed, r²SCAN's mean miss was 0.63 eV, or 56% of the measured shifts' mean size (59% in HSE06 and 52% in PBEsol). Of the 34 that were measured at 0.3 eV or more, it gave 33 the right sign and 1 almost no shift, but it gave the smaller shift of Si–H in silicon the wrong sign. All are lines of O, C, Si, Ge or As, so no metal's line was checked, and none was measured at a lone defect in a bulk crystal. They are of the same bond at a surface, at an interface or in a film, where its strain, screening and charge differ. Our shift was too large in 13 of the 14 where our defect was charged (mostly O–H), and too small in 15 of the 22 where it was neutral. On 6 shifts between two forms of a guest, mostly in heavily doped or implanted samples, r²SCAN's mean miss was 2.55 eV (89%), with every sign right. Most of that miss is from two shifts in SiO₂ between forms of opposite charge, which it made about 2.5 times too large.", "known_error": "In our tests in r²SCAN, a cell about twice as large moved 35 shifts at 16 charged defects by a mean 0.02 eV (1.5% of their mean size) and at most 0.08, and 12 shifts at 6 neutral ones by a mean 0.04 eV (6%) and at most 0.15, at a deep defect in silicon. A cutoff of 600 eV with harder PAW files for the light elements moved 20 shifts by a mean 0.01 eV (0.7%). Like atoms' core levels in the perfect cells differ by up to 0.04 eV, and mostly by under 0.01, so a shift of under 0.1 eV means little. Searching 61 defects again, with three times the random moves, found a lower state at 7 of their 183 stable charges (4%).", "notes": ["H has no core level."], "lines": [{"line": "F 1s", "atom": "F2", "which": "the defect's own F", "neighbours_in_r²SCAN": "4 Y at 2.34 to 2.55 Å and 4 O at 2.87 to 2.93 Å", "Bader_charge_in_r²SCAN_e": -0.87, "against": "the line of F_O(+1) in the same crystal", "shift_eV": {"r²SCAN": -0.49, "HSE06": -0.5, "PBEsol": -0.49}, "agreement_between_methods": "The three methods agree on the sign. They span 0.01 eV, or 2% of their mean size.", "parts_in_r²SCAN_eV": {"initial_state": -0.47, "screening": -0.02}, "alignment_and_images_included_in_r²SCAN_eV": -0.22, "reference_sites_in_r²SCAN": [{"neighbours": "4 Y at 2.35 to 2.48 Å and 5 O at 2.87 to 3.02 Å", "Bader_charge_e": -0.86}]}, {"line": "Y 3d", "atom": "Y3", "which": "the Y whose bonds the defect changes most, or one of several such, which is on or near a site of its own, 2.2 Å from the nearest part of the defect", "neighbours_in_r²SCAN": "1 H at 2.18 Å, 5 O at 2.22 to 2.36 Å and 1 F at 2.55 Å", "Bader_charge_in_r²SCAN_e": 2.18, "against": "the line of Y on the same kind of site in the perfect crystal", "shift_eV": {"r²SCAN": 0.01, "HSE06": 0.01, "PBEsol": 0.0}, "shift_from_the_mean_line_of_all_its_sites_eV": {"r²SCAN": -0.01, "HSE06": -0.02, "PBEsol": -0.03}, "agreement_between_methods": "The three methods agree that it's within 0.1 eV of zero. They span 0.01 eV.", "parts_in_r²SCAN_eV": {"initial_state": 0.1, "screening": -0.09}, "alignment_and_images_included_in_r²SCAN_eV": 0.02, "reference_sites_in_r²SCAN": [{"share": 0.25, "neighbours": "6 O at 2.28 Å", "Bader_charge_e": 2.21, "shift_from_the_mean_eV": 0.08}, {"is_this_atom's": true, "share": 0.75, "neighbours": "6 O at 2.25 to 2.33 Å", "Bader_charge_e": 2.2, "shift_from_the_mean_eV": -0.03}]}, {"line": "O 1s", "atom": "O18", "which": "of the O at and around the defect, the one with the largest initial-state shift, which is on or near a site of its own, 4.6 Å from the nearest part of the defect", "neighbours_in_r²SCAN": "4 Y at 2.19 to 2.35 Å", "Bader_charge_in_r²SCAN_e": -1.46, "against": "the line of O in the perfect crystal", "shift_eV": {"r²SCAN": 0.24, "HSE06": 0.25, "PBEsol": 0.24}, "agreement_between_methods": "The three methods agree on the sign. They span 0.01 eV, or 4% of their mean size.", "parts_in_r²SCAN_eV": {"initial_state": 0.22, "screening": 0.02}, "alignment_and_images_included_in_r²SCAN_eV": 0.02, "reference_sites_in_r²SCAN": [{"neighbours": "4 Y at 2.25 to 2.33 Å", "Bader_charge_e": -1.47}]}], "structure_in_r²SCAN": {"shape": "One H lies between the sites, with 4 Y at 2.18 to 2.35 Å and 6 O at 2.53 to 2.60 Å. One F lies on a 4-fold site of O, with 4 Y at 2.34 to 2.55 Å and 4 O at 2.87 to 2.93 Å. Those two atoms are 4.65 Å apart.", "largest_force_eV_per_Å": 0.03, "triplet_above_the_closed_shell_at_this_structure_and_k_point_eV": 4.65, "nearest_and_most_shifted_atoms": {"columns": "atom, x, y and z (Å from the defect's middle), Bader charge (e), and initial-state shift (eV; F 1s, O 1s and Y 3d) from its own site in the perfect crystal, or for one of the defect's own atoms from its reference", "rows": ["H1 -1.409 1.435 1.162 -0.67 –", "F2 1.410 -1.435 -1.162 -0.87 -0.47", "Y3 -0.134 0.393 -0.270 +2.18 +0.10", "Y4 -2.901 2.798 0.039 +2.19 -0.05", "Y5 -2.536 -0.064 2.532 +2.20 -0.02", "Y6 3.129 -2.493 0.018 +2.20 +0.29", "Y7 -0.049 2.777 2.524 +2.20 -0.01", "Y8 -0.031 -2.454 -2.769 +2.21 +0.32", "Y9 2.727 -0.072 -2.729 +2.20 +0.29", "O10 -3.893 1.476 1.621 -1.45 -0.21", "O11 -1.368 1.908 -1.332 -1.44 -0.09", "O12 -0.939 -1.062 1.209 -1.45 -0.12", "O13 -1.345 4.014 1.103 -1.45 -0.14", "O14 -1.464 1.476 3.756 -1.45 -0.14", "O15 1.189 1.355 1.228 -1.45 -0.07", "O16 4.237 -0.943 -1.305 -1.47 +0.17", "O17 4.335 -3.931 1.237 -1.46 +0.17", "O18 -1.335 -3.481 -4.200 -1.46 +0.22", "O19 3.853 1.496 -3.730 -1.46 +0.17"]}, "references": {"F_O(+1)": "One F lies on a 4-fold site of O, with 4 Y at 2.35 to 2.48 Å and 5 O at 2.87 to 3.02 Å."}, "primitive_cell_Å": ["5.3045 5.3045 5.3045", "5.3045 -5.3045 -5.3045", "-5.3045 5.3045 -5.3045"], "supercell_matrix": [[-1, 1, 0], [0, -1, 1], [1, 2, 1]], "nearest_image_Å": 15}, "run_times": ["r²SCAN relaxation in VASP, with core levels and a triplet's single point, 2 runs (160 to 161 atoms): 1,026 to 1,728 s each on 16 vCPUs (AMD EPYC).", "r²SCAN relaxation of the perfect cell in VASP, with core levels and Bader charges (160 atoms): 566 s on 16 vCPUs (AMD EPYC).", "r²SCAN single point in VASP, and its Bader charges in critic2, 3 runs (160 to 161 atoms): 420 to 779 s each on 16 vCPUs (AMD EPYC, Intel Xeon).", "r²SCAN single points without a core hole and with each, in VASP, from a semilocal warm-up, 4 runs (160 to 161 atoms): 897 to 3,636 s each on 16 vCPUs (AMD EPYC, Intel Xeon).", "HSE06 single point without a core hole, in VASP, from a semilocal warm-up, 3 runs (160 to 161 atoms): 2,612 to 3,844 s each on 16 vCPUs (AMD EPYC).", "HSE06 single point with a core hole, in VASP, from a semilocal warm-up, 7 runs (160 to 161 atoms): 3,004 to 4,712 s each on 16 vCPUs (AMD EPYC, Intel Xeon).", "PBEsol single points without a core hole and with each, in VASP, from a semilocal warm-up, 4 runs (160 to 161 atoms): 494 to 1,552 s each on 16 vCPUs (AMD EPYC).", "PBEsol single point without a core hole, in VASP, from a semilocal warm-up (160 atoms): 256 s on 16 vCPUs (AMD EPYC)."]}